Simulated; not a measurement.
{"formula": "Sc4GeP2", "space_group": "Cmcm", "property": "magnetic ground state among collinear orders", "method": {"name": "r²SCAN", "program": "dft", "known_error": "On metals with no moment on V to Ni or in an f shell in our tests, it told rightly whether a magnet has a net moment or is an antiferromagnet in 4 of 7, gave moments to 7 of 18 that have no magnetic order, and made weak magnets' moments several times too large. Its competing phases and elements may have used any of our builds. Put on one zero, their energies agreed within 0.13 meV per atom in nine of ten, but about one magnetic run in fifty ended in another state."}, "notes": ["The moments are spins alone, and a site's is that within a sphere whose radius is about 0.4 of its atom's shortest bond.", "A label such as Sc2 counts that element's sites, in the structure's order."], "caution": "Some of these results are doubtful; see the notes after them.", "structure": {"cell": {"a": 3.789, "b": 12.19, "c": 12.37}, "sites": [["Sc", "4a", 0, 0, 0], ["Sc", "4c", 0, 0.4549, 0.25], ["Sc", "8f", 0, 0.2701, 0.6218], ["Ge", "4c", 0, 0.1125, 0.25], ["P", "8f", 0, 0.3655, 0.0625]], "relaxed_in": "r²SCAN", "starting_structure": "a calculated one from the Alexandria database"}, "values": {"magnetic_order": "antiferromagnetic", "kind_of_order_is_decided_in_this_method": true, "net_moment_μB_per_formula_unit": 0.0, "site_moments_μB": {"Sc2": [0.1, -0.1], "Sc3": [0.09, -0.09]}, "list_of_orders": [{"order": "the ground state's order", "energy_meV_per_magnetic_atom": -5.6}, {"order": "parallel spins", "energy_meV_per_magnetic_atom": 0}, {"order": "no moments", "energy_meV_per_magnetic_atom": 16.4}]}, "ground_state": {"method": "r²SCAN", "program": "dft", "energy_above_hull_meV_per_atom": 61}, "notes_on_the_results": {"notes": ["By their coarse meshes of k-points, the list's energies can be several meV off.", "Spins are parallel out to 3.69 Å, and opposed in all of the Sc2–Sc3 pairs at 3.71 Å and in none of the Sc2–Sc2 pairs at 3.79 Å. The spins form (010) layers 1.1 to 2.5 Å apart, three up and three down. Only some starts reach its moments, and DFT often gives such a metal moments that the real one lacks, so this one's may not be real.", "This is the lowest state found from eight collinear starts. The list's distances and energies, per magnetic atom, are from rougher runs with fewer k-points, on the structure relaxed from parallel spins. With the full k-points, and relaxed only where that promised a gain, this state lies 5.7 meV per magnetic atom below parallel spins. Relaxing this order promised next to no gain, so its structure is the one to which the parallel start relaxed. The atoms that count as magnetic here are 3/4 of the Sc."]}}